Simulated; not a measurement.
{"formula": "Hf3ZrO8", "space_group": "I-42m", "property": "surface energy and band edges", "of": {"face": "(1 1 2)", "terminations": ["2 O, with 2 O at 0.31 Å and Hf3Zr at 0.89 Å beneath it as cut", "2 O, with 2 O at 0.32 Å and Hf3Zr at 0.90 Å beneath it as cut"]}, "method": {"name": "r²SCAN on a slab, with HSE06 for the band edges that are marked so", "program": "dft", "known_error": "In our tests on ten faces, ionisation energies were on average 0.4 eV off in HSE06 and 0.8 in r²SCAN, and up to 1.1 and 1.7 too low (MgO), and seven faces' affinities 0.3 and 0.4 eV off on average, and up to 0.9 and 1.2; the surface energy is untested."}, "notes": ["The band edges are the crystal's own, and leave out the face's states in the gap, which either side may hold.", "The cut breaks 13.2 Hf–O (2.06 to 2.39 Å) and 4.4 Zr–O (2.07 to 2.39 Å) bonds per nm², for the two new faces together.", "The slab's two sides differ, so its energy and stress are their means, and any pair of numbers is in the order of the terminations.", "The slab is bare and stoichiometric. A learned potential (PET-OMat) chose its cut and starting positions, from which r²SCAN relaxed it, with its middle held. A reconstruction may have been missed.", "The values leave out spin–orbit coupling.", "The remaining notes are on the crystal's structure and ground state.", "The gap in r²SCAN is typically 20 to 30% too narrow, by our tests."], "structure": {"cell": {"a": 5.067, "c": 10.419}, "sites": [["Hf", "2a", 0, 0, 0], ["Hf", "4d", 0, 0.5, 0.25], ["Zr", "2b", 0, 0, 0.5], ["O", "8i", 0.2487, 0.2487, 0.0985], ["O", "8i", 0.2498, 0.2498, 0.3478]], "relaxed_in": "r²SCAN", "starting_structure": "an ordered model of a disordered alloy, made by putting other elements into a structure from the Materials Project or the Crystallography Open Database and relaxing it with the learned potential PET-OMat", "slab": {"atoms": 72, "thickness_A": 17.7, "surface_cell": {"a": 6.32, "b": 7.17, "gamma": 90.0}}}, "values": {"mean_surface_energy_J_per_m2": 1.33, "ionisation_energy_eV": [7.56, 7.57], "electron_affinity_eV": [2.52, 2.53], "ionisation_energy_hse06_eV": [8.23, 8.24], "electron_affinity_hse06_eV": [2.07, 2.08], "filled_surface_states_above_valence_top_eV": 0.53, "mean_tensile_surface_stress_averaged_over_directions_N_per_m": 5.1, "outer_atoms_move_out_from_slab_middle_A": [{"O": -0.08}, {"O": -0.09}]}, "ground_state": {"method": "r²SCAN", "program": "dft", "energy_above_hull_meV_per_atom": 43, "magnetic_order": "none"}, "run_times": {"this_property": ["The learned potential PET-OMat, first guess at the structure, which DFT may not use (12 atoms): 14 s on 4 vCPUs (AMD EPYC).", "The learned potential PET-OMat, screening and relaxations of candidate slabs, 3 runs (at most 128 atoms): from 86 s (1 face) to 6.5 min (12 faces) on 16 vCPUs (AMD EPYC), summing to 10 min.", "r²SCAN single point, 6 runs (cell with vacuum): from 20 s (48 atoms, 12 k-points) to 88 s (96 atoms, 9 k-points) on 16 vCPUs (AMD EPYC), summing to 5.1 min.", "r²SCAN single point, 9 runs: from 12 s (12 atoms, 108 k-points) to 63 s (36 atoms, 16 k-points, cell with vacuum) on 4 vCPUs, summing to 3.9 min.", "r²SCAN relaxation in a fixed cell, 6 runs (cell with vacuum): from 12 s (24 atoms, 16 k-points, 5 steps) to 2.2 min (96 atoms, 9 k-points, 8 steps) on 16 vCPUs (AMD EPYC), summing to 5.0 min.", "r²SCAN single point with band energies, 3 runs (cell with vacuum): from 23 s (36 atoms, 16 k-points, bands at 24 k-points) to 2.1 min (96 atoms, 9 k-points, bands at 15 k-points) on 16 vCPUs (AMD EPYC), summing to 3.6 min.", "r²SCAN single point with band energies (12 atoms, 75 k-points, bands at 1 k-point): 8 s on 4 vCPUs (AMD EPYC).", "HSE06 single point with band energies (12 atoms, 75 k-points, bands at 5 k-points): 19 s on 16 vCPUs (AMD EPYC).", "HSE06 single point, 3 runs (cell with vacuum): from 1.7 min (24 atoms, 9 k-points) to 88 min (60 atoms, 4 k-points) on 16 vCPUs (AMD EPYC), summing to 99 min.", "Together these used 33 vCPU-hours.", "These runs were for 3 cuts of its faces together."]}}